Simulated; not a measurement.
{"step": "cyclo[CH2CH2CHCHCH2CHCHCH]* → cyclo[CH2CH2CHCHCHCHCHCH]* + H*", "face": "η₂-CuAl(001)", "about": "Part of a network of reactions for the thermal atomic layer deposition of CuAl on itself. The slab was cut from the crystal at rev-vdW-DF2's lattice (a = 12.064, b = 4.085, c = 6.914 Å), and is 11.3 Å thick, with its lowest 70% of atoms held and Al and Cu outermost. That cell is monoclinic, with β = 124.9°. In rev-vdW-DF2 it had the lowest surface energy of 43 endings of 6 low-index faces that aren't polar, each in its smallest cell, at chemical potentials midway between those of the film's equilibria with its two neighbouring solids. In rev-vdW-DF2's tests of this slab with Cl, CO and an adatom, a finer k-mesh than the energies' moved an energy of adsorption by up to 0.02 eV (1.6%), a wider cell (where the site was the same) by 0.01 eV (1.1%), and more held layers by 0.05 eV (3.6%), where the percentages are of those energies' mean size. The film is taken to be this form of the crystal, though it may grow in another, or be amorphous.", "method": "Plane-wave PAW DFT in our DFT code. rev-vdW-DF2 made the structures and vibrations, from starts that learned potentials proposed, and r²SCAN+rVV10, optB88-vdW and RPBE are single points on those structures. optB88-vdW is close kin to rev-vdW-DF2, so their agreement shows little, and RPBE has no dispersion, so it binds large fragments too weakly. A star marks what is adsorbed. Each fragment is alone in its cell on a clean face, where a film that grows is crowded and rough. Energies are electronic, with no zero-point energy unless they say so. The slab is Al60Cu55, with its lowest 80 atoms held, in a cell of 1.23 nm² by 30 Å, with a dipole correction. Its k-mesh is 2×2 shifted for structures and 3×3 shifted for energies, which are extrapolated from a Gaussian smearing of 0.2 eV. Each energy had a search for lower electronic states. rev-vdW-DF2's also tested for a magnet, and the other methods have spin only where it found one. Wavenumbers are with the slab held still, so by the reduced mass the stretch of a bond to one of its atoms is too low, by up to about half where that atom is much the lighter. Reactants and products are each at their lowest found, and apart, from runs that aren't among those timed here. Atoms count as bonded within 1.22 times the sum of their covalent radii plus 0.1 Å, and hollows of different stacking aren't told apart.", "search": "The learned potential PET-MAD began 18 scans and 40 guesses with the bonds half made, and refined the lowest, which it also tried at 24 other places. Another learned potential climbed from 32 copies of the lowest tops. DFT tried 4 of the lowest paths, and a lower one may exist. Moves between sites and conformers are taken to be faster than the step. One calculator jumped between all these structures, which is the likely cause of any warning on its trajectory's energy.", "known_errors": ["Against 15 barriers of small molecules on Ru, Rh, Ir and NiAl, derived from measurements (three are those of functionals that match molecular beams, one of them RPBE), the mean absolute error was 0.41 eV (46% of the mean size) in rev-vdW-DF2, 0.50 (55%) in r²SCAN+rVV10, 0.35 (39%) in optB88-vdW and 0.16 (18%) in RPBE. On average rev-vdW-DF2 put the 7 from the gas 0.56 eV (77%) too low, the 5 splittings on the surface 0.29 eV (31%) too low and the 3 recombinations 0.28 eV (22%) too high. In rev-vdW-DF2, 29 differences between them of over 0.2 eV (0.87 on average) were 58% off, and 86% had the right sign. So rev-vdW-DF2 missed our pass mark (0.2 eV and 25%, with differences under 50% off and 85% right in sign). RPBE met it. Trends between faces are barely tested. No measured case had a halogen, a precursor or a large ligand, or was on Mo or a silicide.", "A random 162 steps were searched again on PET-MAD alone, about three times as hard and from another seed. In rev-vdW-DF2 its top was over 0.1 eV lower (about 14% of a typical barrier) in 24, and that much higher in 11. Only 10 of the lower ones were converged saddles that lead to the products, and those were at most 0.5 eV lower.", "As a test of the program alone, VASP made r²SCAN+rVV10 single points on the same structures for 1099 steps of smaller fragments without spin. Its barriers differed from our DFT code's by a mean 0.004 eV (0.6% of their mean size), and by at most 0.03."], "outcome": "The top is a saddle that was converged on DFT's forces, with a negative curvature along its mode. DFT relaxations from its two sides gave the structures before and after it. Those could stop at 0.05 eV/Å, so either may be a shelf and no true minimum.", "top_above_the_reactants_eV": {"rev-vdW-DF2": 0.89, "r²SCAN+rVV10": 0.84, "optB88-vdW": 0.97, "RPBE": 0.89, "range": "0.13 eV, 14% of their mean size (0.13 eV without RPBE)"}, "reaction_energy_eV": {"rev-vdW-DF2": -0.08, "r²SCAN+rVV10": -0.09, "optB88-vdW": -0.12, "RPBE": -0.17, "range": "0.09 eV, 78% of their mean size (0.04 eV without RPBE)", "signs": "agree"}, "rates": {"about": "By transition-state theory, at kT/h over the highest in free energy of the top and the two sides, with no tunnelling, diffusion or count of equivalent paths. Where two fragments meet, a constant is per site, and is to be multiplied by both coverages. The adsorbate's atoms vibrate harmonically on a rigid slab, with imaginary modes and those under 50 cm⁻¹ raised to that, which understates the entropy of what is loosely bound.", "°C": [200, 300, 400], "forward": {"rev-vdW-DF2_zero_point_change_to_the_top_eV": -0.15, "rev-vdW-DF2_prefactor_over_the_top_at_300_°C_per_s": "1.9e+13", "log10_rate_constant_per_s": {"rev-vdW-DF2": [5.4, 6.8, 7.9], "r²SCAN+rVV10": [5.9, 7.3, 8.2], "optB88-vdW": [4.5, 6.1, 7.3], "RPBE": [5.3, 6.7, 7.8], "range": [1.4, 1.2, 0.9], "range_without_RPBE": [1.4, 1.2, 0.9]}}, "backward": {"rev-vdW-DF2_zero_point_change_to_the_top_eV": -0.03, "rev-vdW-DF2_prefactor_over_the_top_at_300_°C_per_s": "5.7e+12", "log10_rate_constant_per_s": {"rev-vdW-DF2": [2.8, 4.6, 5.8], "r²SCAN+rVV10": [3.2, 4.9, 6.1], "optB88-vdW": [1.5, 3.5, 4.9], "RPBE": [1.8, 3.7, 5.1], "range": [1.7, 1.4, 1.2], "range_without_RPBE": [1.7, 1.4, 1.2]}}}, "in_rev-vdW-DF2": {"apart": {"cyclo[CH2CH2CHCHCH2CHCHCH]*": "C to 1 Al (×3)", "cyclo[CH2CH2CHCHCHCHCHCH]*": "C to 1 Al (×3)", "H*": "H to 1 Al"}, "along_the_path": {"before": {"eV_against_the_top_on_the_structures_mesh": -0.6, "parting_C5–H7_Å": 1.1, "bonded": "C to 1 Al (×2)"}, "top": {"eV_against_the_top_on_the_structures_mesh": 0.0, "parting_C5–H7_Å": 1.54, "bonded": "H to 1 Cu; C to 1 Al (×2)"}, "after": {"eV_against_the_top_on_the_structures_mesh": -0.39, "parting_C5–H7_Å": 2.71, "bonded": "C to 1 Al (×3); H to 1 Al and 1 Cu"}}, "at_the_top": {"bonds_to_the_slab_Å": {"H7–Cu(s)": [1.64], "C10–Al(s)": [2.21], "C18–Al(s)": [2.1]}, "own_bonds_Å": {"C1–C3": 1.38, "C3–C5": 1.47, "C5–C8": 1.41, "C8–C10": 1.43, "C10–C12": 1.53, "C12–C15": 1.52, "C1–C18": 1.45, "C15–C18": 1.53}, "bader_charge_e": -1.2, "bader_charges_e": {"C1": -0.08, "C3": -0.2, "C5": -0.05, "C8": -0.02, "C10": -0.43, "C12": 0.05, "C15": 0.06, "C18": -0.5}, "work_function_eV": {"clean": 4.09, "with_it": 3.73}, "d_band_centre_of_the_bonded_atoms_when_clean_eV": -3.45, "largest_move_of_a_slab_atom_Å": 0.45, "wavenumbers_cm-1": "574i 72 83 94 171 182 207 239 270 307 336 371 485 532 544 612 670 705 721 775 789 816 822 862 874 907 965 996 1019 1055 1078 1134 1176 1187 1225 1265 1296 1321 1329 1336 1378 1398 1418 1423 1433 1491 1555 2864 2896 2907 2912 2951 2956 2998 3004 3019 3036", "structure_Å": "C1 0.00 0.00 2.34; H2 -0.69 0.83 2.15; C3 -0.63 -1.19 2.65; H4 -1.71 -1.11 2.80; C5 -0.13 -2.55 2.90; H6 -0.89 -3.16 3.39; H7 -0.41 -3.10 1.49; C8 1.15 -3.14 2.95; H9 1.06 -4.21 3.17; C10 2.43 -2.79 2.44; H11 3.12 -3.64 2.55; C12 3.18 -1.50 2.77; H13 3.90 -1.76 3.57; H14 3.81 -1.19 1.91; C15 2.37 -0.31 3.24; H16 3.10 0.46 3.54; H17 1.82 -0.59 4.16; C18 1.40 0.36 2.26; H19 1.46 1.46 2.39; Cu(s) -0.36 -3.42 -0.12; Al(s) 2.15 -3.14 0.27; Al(s) 1.93 0.47 0.23"}}, "run_times": ["a search for a fragment's poses with the learned potential PET-MAD (134 atoms): 897 s on 16 vCPUs (AMD EPYC).", "a search for a step's saddles with the learned potential PET-MAD (134 atoms): 1,923 s on 16 vCPUs (Intel Xeon).", "rev-vdW-DF2 search for a saddle and its ends in our DFT code, with the learned potential PET-MAD choosing the steps, 2 runs (134 atoms): 959 to 1,237 s each on 16 vCPUs (Intel Xeon).", "rev-vdW-DF2 relaxation of a slab in our DFT code (115 atoms): 109 s on 16 vCPUs (Intel Xeon).", "rev-vdW-DF2 single point on a slab in our DFT code, with a search for lower electronic states, 3 runs (115 to 134 atoms): 36 to 611 s each on 16 vCPUs (AMD EPYC, Intel Xeon).", "r²SCAN+rVV10 single point on a slab in our DFT code, with a search for lower electronic states, 2 runs (115 to 134 atoms): 228 to 531 s each on 16 vCPUs (AMD EPYC, Intel Xeon).", "optB88-vdW single point on a slab in our DFT code, with a search for lower electronic states, 2 runs (115 to 134 atoms): 92 to 135 s each on 16 vCPUs (AMD EPYC, Intel Xeon).", "RPBE single point on a slab in our DFT code, with a search for lower electronic states, 2 runs (115 to 134 atoms): 67 to 85 s each on 16 vCPUs (AMD EPYC).", "searches for saddles and their ends with a learned potential, and not DFT (134 atoms): 20 s on one shared H100.", "rev-vdW-DF2 force constants of an adsorbate by finite differences in our DFT code, 4 runs (134 atoms): 678 to 1,420 s each on 16 vCPUs (AMD EPYC, Intel Xeon)."]}